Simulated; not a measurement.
{"material": "amorphous La₀.₇Al₀.₃O₁.₅ on SiGe₃", "family": "amorphous insulators on silicon, germanium and other cubic channels", "design": {"channel": "SiGe3", "host": "La", "guest": "Al", "share": 0.3, "nitrogen": 0}, "what": "one cell of amorphous La₀.₇Al₀.₃O₁.₅", "formula": "Al12La28O60", "method": "Quenched from the melt with the learned potential PET-MAD, which also gave the vibrations, and relaxed with its cell in r²SCAN (our DFT code). The gap with vibrations is from one snapshot, so its difference from the gap at rest is noisy. A gap is at Γ. It passes over one filled level for every 20 anions, and up to as many empty ones that are spread over fewer than ten atoms. The optical permittivity is from r²SCAN in VASP.", "check_against_measurements": {"summary": "This method failed its check, against internal photoemission from one group on 12 channels and photoemission from seven groups on silicon. Between channels, a change in the insulator's conduction edge over the channel's valence edge was 0.68 eV off (root mean square), where 0.5 was allowed and predicting no change gives 0.70. A change of insulator was 0.69 eV off for electrons, against 0.64, and 0.87 for holes, against 0.92. Without silica, both were about twice as far off as predicting no change. Against internal photoemission, the conduction edges of insulators other than silica lay 0.5 eV too low on silicon, on average, and 0.5 eV too high on germanium. Barriers for holes were 0.7 eV too high on average, and Al₂O₃'s and HfO₂'s on silicon 0.9 to 2.3 eV too high. Nine of the alloy channels weren't compared, SiGe among them. The channel's gap, which the barrier for electrons subtracts, is unchecked, as are the density, the permittivity and the bonds.", "properties": {}}, "caveats": ["By our own rule, a cell is partly crystallised if its cations' strongest Bragg peak is over half a perfect crystal's. Glassy ones have 0.15 to 0.4 of it, and some lie between.", "The hybrid's gaps of these glasses can miss those of real films by about 2 eV either way. Silica's is 9.9 eV against a measured 8.9 (Afanas'ev and Stesmans, 2000)."], "quench_ps": 14.1, "partly_crystallised": false, "density_g_cm3": 5.522, "optical_permittivity_zz": 3.874, "gap_ev": {"r2scan": 3.986, "hse06": 5.039, "dielectric_dependent_pbe0": 5.852, "dielectric_dependent_pbe0_with_vibrations": 5.08}, "cations": {"Al": {"anions_around": 4.167, "median_bond_angstrom": 1.78}, "La": {"anions_around": 6.893, "median_bond_angstrom": 2.484}}, "largest_force_left_ev_angstrom": 0.252, "structure_from_learned_potential": {"lattice_angstrom": [[11.661, 0.0, 0.0], [0.0, 11.661, 0.0], [0.0, 0.0, 11.661]], "sites_fractional": [["Al", 0.0511, 0.6464, 0.8557], ["Al", 0.3815, 0.463, 0.3301], ["Al", 0.1886, 0.3273, 0.4268], ["La", 0.5775, 0.1958, 0.3736], ["La", 0.6087, 0.9352, 0.8421], ["O", 0.735, 0.2564, 0.4934], ["O", 0.2196, 0.9591, 0.5221], ["La", 0.5714, 0.8864, 0.3392], ["O", 0.9842, 0.3725, 0.2341], ["O", 0.1697, 0.8732, 0.2822], ["O", 0.5516, 0.7402, 0.7768], ["O", 0.0334, 0.6505, 0.0025], ["O", 0.5896, 0.6778, 0.0962], ["Al", 0.4312, 0.4199, 0.8617], ["O", 0.204, 0.1354, 0.2108], ["O", 0.0971, 0.4501, 0.4369], ["O", 0.6225, 0.9693, 0.6478], ["O", 0.551, 0.2049, 0.1673], ["La", 0.7964, 0.07, 0.5988], ["O", 0.9695, 0.9912, 0.5356], ["La", 0.357, 0.7327, 0.8089], ["O", 0.086, 0.6882, 0.4465], ["Al", 0.1737, 0.3294, 0.9065], ["O", 0.1173, 0.0029, 0.7609], ["La", 0.121, 0.1671, 0.6452], ["O", 0.2445, 0.7105, 0.6345], ["La", 0.2806, 0.047, 0.8868], ["La", 0.9042, 0.3445, 0.4087], ["O", 0.4071, 0.4098, 0.7133], ["O", 0.8663, 0.712, 0.5876], ["O", 0.4543, 0.0419, 0.3703], ["O", 0.3413, 0.7498, 0.0293], ["O", 0.9308, 0.1795, 0.7214], ["La", 0.648, 0.7609, 0.6042], ["O", 0.6918, 0.0182, 0.19], ["La", 0.651, 0.4204, 0.5601], ["La", 0.186, 0.5152, 0.6456], ["La", 0.359, 0.2662, 0.1379], ["O", 0.1406, 0.1863, 0.9382], ["O", 0.428, 0.5653, 0.8994], ["La", 0.0775, 0.0283, 0.3714], ["O", 0.7205, 0.0269, 0.4127], ["O", 0.9075, 0.8959, 0.0017], ["O", 0.5697, 0.3798, 0.9014], ["O", 0.4103, 0.9356, 0.7856], ["La", 0.9197, 0.3647, 0.8078], ["La", 0.9234, 0.5077, 0.1037], ["La", 0.7461, 0.8242, 0.107], ["O", 0.0013, 0.7817, 0.812], ["O", 0.8273, 0.6629, 0.1939], ["La", 0.0544, 0.8112, 0.1235], ["O", 0.194, 0.6013, 0.8415], ["O", 0.1239, 0.3538, 0.7662], ["Al", 0.4657, 0.7623, 0.1122], ["O", 0.4173, 0.7813, 0.2567], ["O", 0.7093, 0.5746, 0.6909], ["O", 0.9807, 0.5635, 0.75], ["O", 0.531, 0.9033, 0.0962], ["O", 0.6825, 0.735, 0.4018], ["La", 0.0349, 0.223, 0.1304], ["La", 0.4198, 0.0148, 0.5887], ["La", 0.6418, 0.5494, 0.2599], ["O", 0.8052, 0.465, 0.9348], ["O", 0.0878, 0.2176, 0.447], ["O", 0.2913, 0.5686, 0.3915], ["O", 0.319, 0.1635, 0.7105], ["Al", 0.8091, 0.0261, 0.288], ["La", 0.6976, 0.2871, 0.0219], ["La", 0.2908, 0.7745, 0.4343], ["La", 0.2513, 0.562, 0.051], ["O", 0.4723, 0.8288, 0.5115], ["O", 0.0979, 0.4046, 0.0129], ["O", 0.8891, 0.8948, 0.2691], ["O", 0.4913, 0.2267, 0.5566], ["O", 0.5194, 0.4401, 0.3925], ["O", 0.4071, 0.0882, 0.0473], ["O", 0.1683, 0.9429, 0.0318], ["O", 0.1133, 0.6046, 0.2154], ["O", 0.9109, 0.1363, 0.2821], ["La", 0.309, 0.9628, 0.1755], ["Al", 0.3776, 0.2842, 0.6367], ["Al", 0.1395, 0.5745, 0.3596], ["La", 0.0705, 0.8458, 0.6313], ["O", 0.8924, 0.2275, 0.9773], ["O", 0.8274, 0.9475, 0.7791], ["O", 0.7363, 0.4142, 0.1683], ["O", 0.2545, 0.331, 0.5616], ["O", 0.3009, 0.333, 0.3289], ["O", 0.7731, 0.5058, 0.4122], ["Al", 0.5638, 0.0618, 0.0939], ["Al", 0.8597, 0.5764, 0.6549], ["O", 0.3186, 0.3568, 0.9441], ["Al", 0.8714, 0.8317, 0.8661], ["La", 0.6383, 0.5867, 0.8948], ["La", 0.8813, 0.7066, 0.3863], ["La", 0.968, 0.0629, 0.8887], ["O", 0.6403, 0.0868, 0.9656], ["O", 0.7474, 0.7627, 0.9104], ["O", 0.3965, 0.4753, 0.1791], ["O", 0.8657, 0.4286, 0.6141]]}, "structure_after_r2scan": {"lattice_angstrom": [[10.977, -0.004, -0.179], [-0.004, 12.2, 0.114], [-0.179, 0.114, 11.62]], "sites_fractional": [["Al", 0.0359, 0.6132, 0.8664], ["Al", 0.3955, 0.4527, 0.3684], ["Al", 0.1964, 0.2731, 0.3935], ["La", 0.5644, 0.2108, 0.3866], ["La", 0.6127, 0.9192, 0.8256], ["O", 0.7317, 0.269, 0.5013], ["O", 0.2028, 0.9444, 0.5264], ["La", 0.5874, 0.8961, 0.3657], ["O", 0.8681, 0.3377, 0.201], ["O", 0.1505, 0.8721, 0.2973], ["O", 0.5483, 0.737, 0.7696], ["O", 0.0812, 0.6334, 0.0161], ["O", 0.5804, 0.7005, 0.1052], ["Al", 0.4526, 0.4163, 0.8497], ["O", 0.2018, 0.1687, 0.2757], ["O", 0.1167, 0.3861, 0.3179], ["O", 0.6201, 0.9446, 0.6163], ["O", 0.5647, 0.2881, 0.1968], ["La", 0.776, 0.0821, 0.5979], ["O", 0.9571, 0.0052, 0.5566], ["La", 0.3449, 0.7258, 0.8056], ["O", 0.0425, 0.5503, 0.4707], ["Al", 0.1849, 0.3215, 0.9193], ["O", 0.1025, 0.0123, 0.7862], ["La", 0.0977, 0.1702, 0.6503], ["O", 0.2195, 0.7116, 0.6253], ["La", 0.2861, 0.0462, 0.9033], ["La", 0.8982, 0.3699, 0.4106], ["O", 0.4031, 0.3979, 0.704], ["O", 0.861, 0.7122, 0.5747], ["O", 0.4497, 0.0425, 0.3888], ["O", 0.325, 0.7416, 0.0207], ["O", 0.902, 0.188, 0.7304], ["La", 0.6374, 0.7344, 0.5931], ["O", 0.6591, 0.014, 0.1819], ["La", 0.6283, 0.3961, 0.6125], ["La", 0.1816, 0.5114, 0.6421], ["La", 0.3661, 0.2894, 0.1488], ["O", 0.1499, 0.1868, 0.9666], ["O", 0.4447, 0.5526, 0.8972], ["La", 0.0446, 0.0194, 0.3808], ["O", 0.7222, 0.0683, 0.3977], ["O", 0.9246, 0.9019, 0.0075], ["O", 0.6126, 0.3867, 0.8557], ["O", 0.3902, 0.9242, 0.7795], ["La", 0.9058, 0.3757, 0.8016], ["La", 0.9341, 0.5243, 0.1201], ["La", 0.7509, 0.8303, 0.1118], ["O", 0.0046, 0.7565, 0.8312], ["O", 0.8906, 0.7066, 0.1657], ["La", 0.095, 0.7981, 0.1093], ["O", 0.1969, 0.5802, 0.8376], ["O", 0.1152, 0.3429, 0.7811], ["Al", 0.4549, 0.7912, 0.0952], ["O", 0.4265, 0.8376, 0.2361], ["O", 0.7129, 0.574, 0.6951], ["O", 0.9942, 0.5575, 0.7238], ["O", 0.5191, 0.9054, 0.0193], ["O", 0.6753, 0.7159, 0.3789], ["La", 0.0333, 0.2443, 0.1468], ["La", 0.3978, 0.0025, 0.5899], ["La", 0.6232, 0.5586, 0.2498], ["O", 0.8975, 0.5335, 0.9173], ["O", 0.0534, 0.2069, 0.4472], ["O", 0.288, 0.5377, 0.4338], ["O", 0.3083, 0.1552, 0.7147], ["Al", 0.7908, 0.0336, 0.2698], ["La", 0.7061, 0.306, 0.0516], ["La", 0.2702, 0.7566, 0.4322], ["La", 0.2754, 0.5546, 0.0456], ["O", 0.4517, 0.8112, 0.5008], ["O", 0.1374, 0.3956, 0.0419], ["O", 0.8389, 0.8969, 0.3027], ["O", 0.498, 0.2216, 0.5809], ["O", 0.5423, 0.4592, 0.434], ["O", 0.4263, 0.1096, 0.0841], ["O", 0.2042, 0.9584, 0.0592], ["O", 0.1323, 0.6233, 0.2492], ["O", 0.9197, 0.0967, 0.219], ["La", 0.3071, 0.0023, 0.2249], ["Al", 0.3637, 0.271, 0.6388], ["Al", 0.1435, 0.5242, 0.3583], ["La", 0.0549, 0.8654, 0.6637], ["O", 0.8911, 0.2596, 0.9697], ["O", 0.8421, 0.9407, 0.7798], ["O", 0.7102, 0.4938, 0.0801], ["O", 0.2355, 0.3044, 0.5471], ["O", 0.3553, 0.3126, 0.3562], ["O", 0.8262, 0.5311, 0.3181], ["Al", 0.5646, 0.0407, 0.0592], ["Al", 0.8644, 0.5786, 0.6367], ["O", 0.3473, 0.3457, 0.9395], ["Al", 0.8848, 0.8342, 0.8785], ["La", 0.6599, 0.5948, 0.904], ["La", 0.8962, 0.7002, 0.3727], ["La", 0.938, 0.0808, 0.9057], ["O", 0.657, 0.081, 0.9465], ["O", 0.7473, 0.7747, 0.915], ["O", 0.403, 0.4892, 0.2185], ["O", 0.8487, 0.4397, 0.593]]}, "run_times": ["r²SCAN and HSE06 on the channel's crystal in our DFT code (8 atoms): 227 s on 16 vCPUs (AMD EPYC).", "melt, quench and vibrations of the glass with PET-MAD, 6 runs (100 atoms): 1,392 to 1,941 s each on 4 vCPUs (AMD EPYC).", "r²SCAN relaxation of the glass in our DFT code, 6 runs (100 atoms): 110 to 1,092 s each on 16 vCPUs (AMD EPYC, Intel Xeon).", "levels of the glass in our DFT code, once with HSE06 and twice with dielectric-dependent PBE0, 6 runs (100 atoms): 223 to 820 s each on 16 vCPUs (AMD EPYC, Intel Xeon).", "melt and quench of the insulator on the channel with PET-MAD, 10 runs (219 atoms): 623 to 1,328 s each on 16 vCPUs (AMD EPYC, Intel Xeon).", "r²SCAN relaxation of the stack in our DFT code, 10 runs (219 atoms): 292 to 923 s each on 16 vCPUs (AMD EPYC, Intel Xeon)."]}